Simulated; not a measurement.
{"formula": "In6MoO12", "space_group": "R-3", "property": "pair of antisites", "of": {"defect": "In and Mo on each other's sites", "charge": 0}, "method": {"name": "r²SCAN supercell, relaxed in a fixed cell", "program": "dft", "known_error": "It wasn't checked against measurement; in our tests larger cells changed it by up to 0.52 eV, and may change it by more where the two atoms aren't neighbours or leave their sites."}, "notes": ["Two nearby atoms of unlike elements, from among In and Mo, were exchanged in a supercell of 114 atoms that repeats every 11.4 Å, and all atoms were relaxed in the fixed cell.", "Only the neutral defect was calculated, though in a crystal with a gap a charged one may cost less.", "The remaining notes are on the crystal's structure and ground state.", "The gap in r²SCAN is typically 20 to 30% too narrow, by our tests."], "values": {"energy_to_exchange_two_nearby_atoms_eV": 1.09}, "structure": {"cell": {"a": 9.508, "c": 8.951}, "sites": [["In", "18f", 0.0336, 0.2497, 0.6445], ["Mo", "3a", 0, 0, 0], ["O", "18f", 0.0172, 0.1768, 0.8814], ["O", "18f", 0.0195, 0.2187, 0.3946]], "relaxed_in": "r²SCAN", "starting_structure": "a calculated one from the Alexandria database"}, "ground_state": {"method": "r²SCAN", "program": "dft", "energy_above_hull_meV_per_atom": 32, "magnetic_order": "none"}, "notes_on_the_results": {"notes": ["The cheapest pair is In–Mo (3.89 Å), whose exchange takes 1.09 eV.", "The mean distance to the atoms that were nearest to each site goes from 2.19 to 1.95 Å with Mo on In's site (6 O, which end at 1.84 to 2.18 Å) and from 1.92 to 2.17 Å with In on Mo's site (6 O, which end at 2.12 to 2.31 Å). The distances that shorten by 0.4 Å or more, to under 3.6 Å, are 1 Mo–O from 2.29 to 1.84 Å, 5 In–O from 2.81 to 2.34 Å, 1 In–O from 2.81 to 2.39 Å, 1 O–O from 3.07 to 2.54 Å, 1 O–O from 3.30 to 2.82 Å, 1 O–O from 3.45 to 3.04 Å and 2 more, which may include new bonds.", "The crystal's gap in r²SCAN is 2.72 eV, and the swap leaves no level deep in it, and no free electrons or holes. Its empty levels lie down to about 0.3 eV under the conduction band, and its filled levels lie up to about 0.2 eV above the valence band.", "A learned potential (PET-OMat) gave DFT its first guesses, and found no other low minimum by pushing the atoms around this pair, leaving aside any in which it goes back. Also relaxed: In–Mo (3.55 Å), 0.18 eV higher."]}, "run_times": {"this_property": ["The learned potential PET-OMat, relaxations of a supercell with an antisite pair (114 atoms, 2 defect positions): 53 s on 16 vCPUs (AMD EPYC).", "r²SCAN relaxation in a fixed cell, 3 runs (114 atoms, 4 k-points): from 29 s (7 steps) to 91 s (9 steps) on 16 vCPUs, summing to 3.3 min.", "r²SCAN single point, 5 runs (114 atoms): from 25 s to 95 s (both of those: 4 k-points, spin-polarised) on 16 vCPUs, summing to 5.0 min.", "r²SCAN single point, 2 runs (19 atoms): 9 s (24 k-points) and 22 s (72 k-points) on 4 vCPUs (Intel Xeon).", "Together these used 2.5 vCPU-hours.", "Its runs, timed or not, include those on the perfect crystal."]}}